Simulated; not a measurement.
{"formula": "RbNpV2O8", "space_group": "C2/m", "property": "band gap", "method": {"name": "HSE06, without phonons or spin–orbit coupling", "program": "dft", "known_error": "We have no test on such magnets, and in our tests on four magnetic dioxides of actinides HSE06 missed the measured gap by 0.3 eV on average."}, "notes": ["The least direct gap is taken within one spin.", "Spin–orbit coupling, which is left out, splits a partly filled f shell, and may change this gap markedly.", "Coordinates of k are in the reciprocal axes of the conventional cell.", "The remaining notes are on the crystal's structure and ground state.", "A partly filled 5f shell has several states in r²SCAN, and a calculation can end in one that is up to 0.1 eV per atom above the lowest, with another gap and another ranking of the magnetic orders.", "The ground state's moments on neptunium are the spins alone, without the orbital moments that spin–orbit coupling brings. The real moments on neptunium, and their order, may be quite different, or they may vanish.", "r²SCAN puts the filled 5f levels of neptunium too high and the empty ones too low, so the real gap may be much wider than r²SCAN's, as it was by 1.5 to 2 eV in our tests of three dioxides.", "r²SCAN can choose the wrong magnetic order, or give one to a crystal that really has none."], "caution": "The crystal's structure or ground state is in some doubt; see the notes after the results.", "values": {"band_gap_eV": 2.82, "gap_type": "indirect", "valence_top_at": "zone-boundary point k = (1, 0, −0.5)", "conduction_bottom_at": "zone-boundary point k = (0, 0, 0.5)", "least_direct_gap_eV": 2.89, "least_direct_gap_at": "Γ", "band_gap_with_spin_orbit_eV": null}, "structure": {"cell": {"a": 9.297, "b": 5.854, "c": 8.239, "beta": 93.96}, "sites": [["Rb", "2a", 0, 0, 0], ["Np", "2c", 0, 0, 0.5], ["V", "4i", 0.3664, 0, 0.7129], ["O", "4i", 0.2186, 0, 0.5672], ["O", "4i", 0.3136, 0, 0.8952], ["O", "8j", 0.0328, 0.2538, 0.316]], "relaxed_in": "r²SCAN", "starting_structure": "a calculated one from the Alexandria database"}, "ground_state": {"method": "r²SCAN", "program": "dft", "energy_above_hull_meV_per_atom": 21, "band_gap_eV": 0.83, "band_gap_with_spin_orbit_eV": 0.7, "magnetic_order": "ferromagnetic", "kind_of_order_is_decided_in_this_method": false}, "notes_on_the_results": {"notes": ["Both edges belong to the majority spin.", "HSE06 with spin–orbit coupling isn't set up here for magnets. The change that the coupling makes in r²SCAN would leave a gap of 2.69 eV, but what it does to this partly filled shell there needn't hold in HSE06.", "The remaining notes are on the crystal's structure and ground state.", "The magnetic order is undecided, since the lowest states are too close to rank with confidence."]}, "run_times": {"this_property": ["HSE06 single point with band energies, 2 runs (12 atoms, 36 k-points, bands at 5 k-points, spin-polarised): 1.9 to 2.3 min each on 16 vCPUs (AMD EPYC).", "PBEsol+U single point, 2 runs (12 atoms, 16 k-points, spin-polarised): 10 to 18 s each on 4 vCPUs (Intel Xeon).", "PBEsol+U search for the lowest filling of the orbitals (12 atoms, 16 k-points, spin-polarised, light settings): 37 s on 4 vCPUs (Intel Xeon).", "Together these used 72 vCPU-minutes."]}}